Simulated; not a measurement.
{"formula": "YCrO4", "space_group": "I4_122", "property": "band gap", "method": {"name": "HSE06, without phonons or spin–orbit coupling", "program": "dft", "known_error": "In our tests on 44 magnetic insulators of 3d metals, HSE06 missed the measured gap, mostly an edge of absorption, by 0.7 eV on average, and was usually too wide."}, "notes": ["The least direct gap is taken within one spin.", "HSE06's band edges were sought on its k-mesh, at points where the ground state's bands lie at or near their edges, and where its own levels pointed to a narrower gap. So a place that symmetry doesn't fix is usually taken from those bands, and is only rough.", "HSE06 can hold up moments and open a false gap in a compound that is really a metal, as many with one d electron or a mixed valence are.", "Coordinates of k are in the reciprocal axes of the conventional cell.", "The remaining notes are on the crystal's structure and ground state.", "r²SCAN+U can choose the wrong magnetic order, or give one to a crystal that really has none.", "With a U, an order of the d orbitals can distort a crystal far more than it really does."], "structure": {"cell": {"a": 7.114, "c": 6.245}, "sites": [["Y", "4a", 0, 0, 0], ["Cr", "4b", 0, 0, 0.5], ["O", "16g", 0.0049, 0.6828, 0.9237]], "relaxed_in": "r²SCAN+U (U = 1 eV on Cr)", "starting_structure": "a measured one from the Crystallography Open Database"}, "values": {"band_gap_eV": 1.98, "gap_type": "indirect", "valence_top_at": "near k = (0.5, 0.5, 0.43)", "conduction_bottom_at": "Γ", "least_direct_gap_eV": 2.3, "least_direct_gap_at": "Γ", "sizes_of_the_largest_moments_within_atomic_spheres_μB": {"Cr": 0.79}}, "ground_state": {"method": "r²SCAN+U", "program": "dft", "energy_above_hull_meV_per_atom": 0, "band_gap_eV": 0.39, "magnetic_order": "ferromagnetic"}, "notes_on_the_results": {"notes": ["Both edges belong to the majority spin.", "The remaining notes are on the crystal's structure and ground state.", "The crystal's structure is within 0.1 Å of space group I4_1/amd.", "The crystal's relaxation began in space group I4_1/amd with 12 atoms in the primitive cell, and didn't keep that symmetry."]}, "run_times": {"this_property": ["HSE06 single point with band energies (12 atoms, 45 k-points, bands at 3 k-points, spin-polarised): 86 s on 16 vCPUs (AMD EPYC)."]}}